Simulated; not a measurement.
{"formula": "La4CuN", "space_group": "Pmmn", "property": "relaxed structure and formation energy", "method": {"name": "r²SCAN", "program": "dft", "known_error": "On alloys and other crystals with few anions or none in our tests, it missed measured formation enthalpies by 0.05 eV per atom and volumes by 1.5% on average. Its competing phases and elements may have used any of our builds. Put on one zero, their energies agreed within 0.13 meV per atom in nine of ten, but about one magnetic run in fifty ended in another state."}, "notes": ["A learned potential took the relaxation's first steps, and DFT finished it. No distortion of lower symmetry was looked for, except any that an order of spins or orbitals brings, so the crystal may be unstable against one.", "The hull is built from a list of measured and predicted phases of these elements, in the same method. Most of those were relaxed by a learned potential and then loosely by DFT, which in a few left the potential's cell as it was.", "In our tests the cohesive energies of 22 transition metals missed by 0.4 eV per atom on average, and a compound carries its elements' errors in proportion.", "The states at the Fermi level are averaged over about 0.1 eV.", "A label such as La1 counts that element's sites, in the structure's order.", "The formation energy is relative to double hcp La, fcc Cu and N₂ molecules.", "Our list of phases has no other structure of this formula, so none was compared."], "structure": {"origin_choice": 2, "cell": {"a": 5.395, "b": 9.527, "c": 6.938}, "sites": [["La", "2a", 0.25, 0.25, 0.144], ["La", "2b", 0.25, 0.75, 0.2035], ["La", "4e", 0.25, 0.5399, 0.6993], ["Cu", "2a", 0.25, 0.25, 0.5562], ["N", "2b", 0.25, 0.75, 0.8698]], "relaxed_in": "r²SCAN", "before_relaxation": {"source": "a calculated one from the Alexandria database", "space_group": "Pmmn", "origin_choice": 2, "cell": {"a": 5.376, "b": 9.496, "c": 6.948}, "sites": [["La", "2a", 0.25, 0.25, 0.133], ["La", "2b", 0.25, 0.75, 0.208], ["La", "4e", 0.25, 0.5412, 0.7007], ["Cu", "2a", 0.25, 0.25, 0.5476], ["N", "2b", 0.25, 0.75, 0.8749]]}}, "values": {"formation_energy_eV_per_atom": -0.501, "energy_above_hull_meV_per_atom": 83, "cohesive_energy_eV_per_atom": 4.57, "band_gap_eV": 0.0, "states_at_fermi_level_per_eV_per_atom": 0.88, "unenhanced_sommerfeld_coefficient_mJ_per_K2_per_mol_of_atoms": 2.07, "density_g_per_cm3": 5.9, "volume_Å3_per_atom": 29.72, "magnetic_order": "none", "dimensions_of_bonding": 3, "is_polar": false, "nearest_neighbours_Å": {"La–N": 2.32, "La–Cu": 2.86}, "neighbours": {"La1": "2 N at 2.70 Å, 1 Cu at 2.86 Å and 6 La (4 at 3.53 and 2 at 3.62 Å)", "La2": "1 N at 2.32 Å, 2 Cu at 3.17 Å and 10 La at 3.62 to 4.03 Å", "La3": "1 N at 2.33 Å, 1 Cu at 2.93 Å (N–La–Cu 169°) and 10 La at 3.53 to 4.14 Å [2 more Cu at 3.80 Å]", "Cu": "5 La (1 at 2.86, 2 at 2.93 and 2 at 3.17 Å)", "N": "5 La (1 at 2.32, 2 at 2.33 and 2 at 2.70 Å) [NLa₅ trigonal bipyramid]"}, "lowest_mixture_of_other_formulas": [{"formula": "La3CuN", "space_group": "Pnma", "share_of_atoms": 0.833, "formation_energy_eV_per_atom": -0.701, "structure_is_by_analogy": true}, {"formula": "La", "share_of_atoms": 0.167}], "energy_above_that_mixture_meV_per_atom": 83}, "notes_on_the_results": {"notes": ["No lower state came from starting with parallel or opposed spins."]}, "run_times": {"relaxation_and_ground_state": ["The learned potential PET-MAD, first guess at the structure, which DFT may not use (12 atoms): 16 s on 4 vCPUs (Intel Xeon).", "r²SCAN single point, 3 runs (12 atoms): from 17 s (120 k-points, light settings) to 35 s (36 k-points, spin-polarised) on 4 vCPUs (AMD EPYC), summing to 73 s.", "r²SCAN single point, 10 runs: from 12 s (12 atoms, 120 k-points, spin-polarised, light settings) to 45 s (24 atoms, 60 k-points, spin-polarised, light settings) on 16 vCPUs (AMD EPYC), summing to 3.4 min.", "r²SCAN relaxation (12 atoms, 120 k-points, 6 steps): 17 s on 16 vCPUs (AMD EPYC).", "r²SCAN single point with band energies (12 atoms, 120 k-points, bands at 138 k-points): 16 s on 16 vCPUs (AMD EPYC).", "Together these used 68 vCPU-minutes."]}}